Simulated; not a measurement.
{"formula": "HfCrGe2", "space_group": "Pbam", "property": "magnetic ground state among collinear orders", "method": {"name": "r²SCAN", "program": "dft", "known_error": "On metals of V to Ni other than oxides and halides in our tests, it told rightly whether a magnet has a net moment or is an antiferromagnet in 82 of 96, made strong magnets' net moments 14% too large on average, and gave moments to 13 of 22 that have no magnetic order. Its competing phases and elements may have used any of our builds. Put on one zero, their energies agreed within 0.13 meV per atom in nine of ten, but about one magnetic run in fifty ended in another state."}, "notes": ["The moments are spins alone, and a site's is that within a sphere whose radius is about 0.4 of its atom's shortest bond.", "A label such as Hf1 counts that element's sites, in the structure's order.", "The values with spin–orbit coupling rest on a further run, with no atom moved and the spins started along c. All the others leave it out.", "Plain r²SCAN's moments in the antiferromagnetic metals that we tested were about right where the measured ones are large, but 1 to 2 μB too high where those are about 2 μB or less. Plain r²SCAN also gives moments, small or large, to many metals that have no magnetic order."], "caution": "Some of these results are doubtful; see the notes after them.", "structure": {"cell": {"a": 9.393, "b": 10.207, "c": 8.083}, "sites": [["Hf", "4g", 0.1672, 0.1814, 0], ["Hf", "8i", 0.17, 0.4526, 0.2458], ["Cr", "4e", 0, 0, 0.2465], ["Cr", "8i", 0.08, 0.7529, 0.2498], ["Ge", "4g", 0.0391, 0.6173, 0], ["Ge", "4g", 0.1362, 0.9008, 0], ["Ge", "4h", 0.0338, 0.6186, 0.5], ["Ge", "4h", 0.1315, 0.9042, 0.5], ["Ge", "8i", 0.1727, 0.182, 0.3439]], "relaxed_in": "r²SCAN", "starting_structure": "a calculated one from the Materials Project"}, "values": {"magnetic_order": "antiferromagnetic", "kind_of_order_is_decided_in_this_method": true, "net_moment_μB_per_formula_unit": 0.0, "site_moments_μB": {"Hf1": [0.08, -0.08, 0.03, -0.03], "Cr1": [2.6, -2.6, 2.52, -2.52], "Cr2": [2.42, -2.42, 2.31, -2.31], "Ge3": [0.05, -0.05, 0.0], "Ge5": [0.03, -0.03]}, "with_spin_orbit": {"sizes_of_spin_moments_μB": {"Cr": {"from": 2.31, "to": 2.59}}}, "without_it_on_the_same_k_points": {"sizes_of_spin_moments_μB": {"Cr": {"from": 2.31, "to": 2.59}}}, "list_of_orders": [{"order": "the ground state's order (spins opposed in all of the Cr1–Cr2 pairs at 2.64 Å, none of the Cr1–Cr1 pairs at 4.01 Å, none of the Cr2–Cr2 pairs at 4.02 Å and half at 4.69 Å)", "energy_meV_per_magnetic_atom": -4.4}, {"order": "spins opposed in all of the Cr1–Cr2 pairs at 2.64 Å, none of the Cr1–Cr1 pairs at 4.01 Å, none of the Cr2–Cr2 pairs at 4.02 Å and none at 4.69 Å", "energy_meV_per_magnetic_atom": 0}, {"order": "spins opposed in all of the Cr1–Cr2 pairs at 2.64 Å, none of the Cr1–Cr1 pairs at 4.01 Å, none of the Cr2–Cr2 pairs at 4.02 Å and all at 4.69 Å", "energy_meV_per_magnetic_atom": 17.7}]}, "ground_state": {"method": "r²SCAN", "program": "dft", "energy_above_hull_meV_per_atom": 0}, "notes_on_the_results": {"notes": ["By their coarse meshes of k-points, the list's energies can be several meV off.", "Spins are opposed in all of the Cr1–Cr2 pairs at 2.63 Å.", "This is the lowest state found from 63 collinear starts. The list's distances and energies, per Cr, are from rougher runs with fewer k-points, on the structure relaxed from parallel spins. With the two compared states relaxed and with the full k-points, this state lies 9.3 meV per Cr below the state that parallel spins led to. Some spins of a parallel start turned over by themselves, so there is no relaxed parallel state to compare with. The list leaves out further states, from +29 up.", "In its magnetic order, a distortion shifts atoms by up to 0.01 Å, which is averaged out in the structure that is given."]}}